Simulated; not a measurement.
{"formula": "Hg4CdTe5", "space_group": "P3m1", "property": "surface energy and work function", "of": {"face": "(1 0 -1 1)", "terminations": ["Hg, with Hg at 0.13 Å, Te at 0.30 Å, Te at 0.43 Å, Hg at 0.79 Å, Hg at 0.92 Å, Te at 1.09 Å, Te at 1.22 Å, Hg at 1.58 Å and Cd at 1.72 Å beneath it as cut", "Te, with Te at 0.13 Å, Hg at 0.30 Å, Hg at 0.43 Å, Te at 0.79 Å, Te at 0.93 Å and Cd at 1.09 Å beneath it as cut"]}, "method": {"name": "r²SCAN+rVV10 on a slab", "program": "dft", "known_error": "In our r²SCAN tests, work functions were 0.2 eV too low on average and up to 0.7 (37 faces of 16 crystals), and five elements' mean surface energies within 21% of measurement; compounds' are untested."}, "notes": ["The surface stress is rough: in our test on one face of a metal, it went from 0.8 to 1.9 N/m with the mesh and the thickness.", "The cut breaks 6.3 Hg–Te (2.82 to 2.83 Å) and 1.1 Cd–Te (2.82 Å) bonds per nm², for the two new faces together.", "The slab's two sides differ, so its energy and stress are their means, and any pair of numbers is in the order of the terminations.", "The slab is bare and stoichiometric. A learned potential (PET-OMat) chose its cut and starting positions, from which r²SCAN+rVV10 relaxed it, with its middle held. A reconstruction may have been missed, and no other thickness was tried.", "The values leave out spin–orbit coupling."], "caution": "Some of these results are doubtful; see the notes after them.", "values": {"mean_surface_energy_J_per_m2": 0.4, "work_function_eV": [4.19, 4.87], "mean_tensile_surface_stress_averaged_over_directions_N_per_m": 0.0, "outer_atoms_move_out_from_slab_middle_A": [{"Hg": -0.78}, {"Te": 0.1}]}, "structure": {"cell": {"a": 4.606, "c": 37.833}, "sites": [["Hg", "1a", 0, 0, 0], ["Hg", "1a", 0, 0, 0.1999], ["Hg", "1a", 0, 0, 0.3996], ["Hg", "1a", 0, 0, 0.5996], ["Hg", "1a", 0, 0, 0.7998], ["Hg", "1b", "1/3", "2/3", 0.4995], ["Hg", "1b", "1/3", "2/3", 0.6997], ["Hg", "1b", "1/3", "2/3", 0.8999], ["Cd", "1b", "1/3", "2/3", 0.0997], ["Cd", "1b", "1/3", "2/3", 0.2994], ["Te", "1a", 0, 0, 0.0749], ["Te", "1a", 0, 0, 0.2747], ["Te", "1a", 0, 0, 0.4744], ["Te", "1a", 0, 0, 0.6745], ["Te", "1a", 0, 0, 0.8746], ["Te", "1b", "1/3", "2/3", 0.1745], ["Te", "1b", "1/3", "2/3", 0.3743], ["Te", "1b", "1/3", "2/3", 0.5744], ["Te", "1b", "1/3", "2/3", 0.7745], ["Te", "1b", "1/3", "2/3", 0.9747]], "relaxed_in": "r²SCAN+rVV10", "starting_structure": "a calculated one from the Alexandria database", "slab": {"atoms": 60, "thickness_A": 11.9, "surface_cell": {"a": 4.61, "b": 38.11, "gamma": 86.5}}}, "ground_state": {"method": "r²SCAN+rVV10", "program": "dft", "energy_above_hull_meV_per_atom": 8, "magnetic_order": "none"}, "notes_on_the_results": {"notes": ["Relaxing moves Hg atoms by up to 1.4 Å, so the values are of a face that has rearranged, and may no longer end as it was cut.", "Another cut of this face, which the learned potential puts about as low or lower, wasn't calculated to the end or failed a check.", "The remaining notes are on the crystal's structure and ground state.", "The ground state's bands, in r²SCAN+rVV10, touch or overlap only slightly, and that functional can close a real gap."]}, "run_times": {"this_property": ["The learned potential PET-OMat, first guess at the structure, which DFT may not use (20 atoms): 11 s on 4 vCPUs (AMD EPYC).", "The learned potential PET-OMat, screening and relaxations of candidate slabs, 3 runs (at most 112 atoms): from 54 s (1 face) to 3.9 min (15 faces) on 16 vCPUs, summing to 6.2 min.", "r²SCAN+rVV10 relaxation in a fixed cell (100 atoms, 5 k-points, cell with vacuum, 6 steps): 14 s on one H100 GPU.", "r²SCAN+rVV10 single point, 2 runs: 3.3 min (20 atoms, 406 k-points) and 10 min (100 atoms, 14 k-points, cell with vacuum) on 16 vCPUs (AMD EPYC).", "r²SCAN+rVV10 single point (20 atoms, 408 k-points): 10 s on one H100 GPU.", "r²SCAN+rVV10 single point with band energies, 2 runs (cell with vacuum): 6.4 min (60 atoms, 24 k-points, bands at 13 k-points) and 14 min (100 atoms, 14 k-points, bands at 11 k-points) on 16 vCPUs (AMD EPYC).", "r²SCAN+rVV10 relaxation in a fixed cell (60 atoms, 8 k-points, cell with vacuum, 5 steps): 9 s on one H100 GPU.", "r²SCAN+rVV10 relaxation in a fixed cell, 2 runs (60 atoms, 8 k-points, cell with vacuum): 5.5 min (7 steps) and 8.2 min (11 steps) on 16 vCPUs (AMD EPYC).", "r²SCAN+rVV10 single point, 4 runs: from 2.8 min to 5.6 min (both of those: 60 atoms, 24 k-points, cell with vacuum) on 16 vCPUs, summing to 16 min.", "Together these used 19 vCPU-hours and 33 s of an H100.", "These runs were for 4 cuts of its faces together."]}}